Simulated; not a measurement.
{"property": "adsorption energy", "adsorbate": "SiHMe3", "adsorbate_name": "trimethylsilane", "adsorbate_formula": "C3H10Si", "surface": "bare bixbyite Y₂O₃(111)", "series": ["Adsorption of trimethylsilyl compounds, Me3SiX, on bare bixbyite Y₂O₃(111), changing the group X", "Adsorption of the methylsilanes on bare bixbyite Y₂O₃(111), changing the number of methyl groups", "Adsorption of SiHMe3 on bare oxides, changing the oxide", "Adsorption of SiHMe3 on bixbyite Y₂O₃(111), changing how the surface is ended"], "definition": "The energy of the slab with one adsorbate, less those of the relaxed clean slab and the free adsorbate, so that a negative one means binding. It has no zero-point, thermal or spin–orbit term.", "method": "Plane-wave PAW DFT, with a dipole correction and Gaussian smearing of 0.01 eV, extrapolated to none. r²SCAN+rVV10 relaxed the slabs at a cutoff of 570 eV with the Γ point. rev-vdW-DF2, RPBE-D3, HSE06-D3 and ωB97M-V are self-consistent single points on those structures, at 510 eV (570 for ωB97M-V). D3 is the dftd3 library's, with zero damping for RPBE and Becke–Johnson damping for HSE06. The free adsorbate is in a box, at Γ, relaxed from a conformer that the learned potential OrbMol chose. The DFT code's cutoffs are the middle of a smooth edge, and its single points have its search for lower electronic states. The slab's runs have no spin, and that with the adsorbate was tested for a magnetic state.", "slab": "The slab was cut from the bulk crystal, with 3 trilayers, of which the lowest is held. Its back is bare and relaxed. Its cell has 72 O and 48 Y, and one adsorbate on one side, which is 0.52 per nm².", "search": "The learned potential PET-MAD with D3 and another learned potential proposed poses from 240 starts and 48 further moves. DFT took a few steps in 12 trials, and went on to relax 5. The search was for the whole molecule, and didn't look for its reactions, whose products may lie much lower. Starts were put in contact, so a barrier may lie between the gas and a structure here.", "known_errors": "Against 25 measured energies of small molecules on bare MgO, TiO₂ and ZnO, r²SCAN+rVV10 passed our check. It missed them by 0.12 eV on average (20% of their mean), always binding too strongly, and changes between like cases by 0.08 eV (23%). The other methods' errors in the energies were 9% in rev-vdW-DF2, 17% in RPBE-D3, 24% in HSE06-D3 and 19% in ωB97M-V. None of those adsorbates had Si, so this case counts as unchecked. In 76 adsorptions of molecules on silicon and, less often, its oxide and nitride, mostly weak ones, the mean differences from our values corrected to CCSD(T) were 8% (0.05 eV) for r²SCAN+rVV10, 10% for rev-vdW-DF2, 12% for ωB97M-V, 15% for RPBE-D3 and 17% for HSE06-D3. In 70 random cases, two searches that were at least as thorough as this one differed by over 0.05 eV in five (by up to 1.2 eV, or about 50%), and in a sixth only one of them found a minimum with the molecule whole. So a lower structure is missed in a few per cent or more. In 25 cases, 1.3 to 2 times the area moved the energy by 0.02 eV on average (1%), and 0.19 at most. In 27 cases on nine crystalline faces, a slab half as thick again moved it by 0.01 eV on average (1%) and 0.08 at most, but on rutile TiO₂(110) the thickness moved it by up to 0.3 eV (12%).", "adsorption_energy_eV": {"r²SCAN+rVV10": -0.91, "rev-vdW-DF2": -0.78, "RPBE-D3": -0.82, "HSE06-D3": -1.09, "ωB97M-V": -0.95}, "agreement": "The 5 functionals agree on the sign. They span 0.31 eV, or 34% of r²SCAN+rVV10's value.", "lower_product_from_another_start": {"about": "So in r²SCAN+rVV10 the whole adsorbate is at best metastable. The barrier to this wasn't calculated and may be high, and other products may lie lower.", "binding": "It is split into C3H9Si (bonded to the surface's O) and H (bonded to the surface's Y). Within the adsorbate 1 Si–H bond opened.", "energy_from_the_same_zero_eV": {"r²SCAN+rVV10": -2.1, "rev-vdW-DF2": -1.82, "RPBE-D3": -1.71, "HSE06-D3": -2.27, "ωB97M-V": -2.32}}, "log10_of_the_desorption_rate_per_s": {"about": "Only an estimate, which takes the binding energy for the barrier. Its prefactor of 1e16 per second is assumed, and could be off by two or three powers of ten. Each 0.1 eV of error in the energy is about another, and r²SCAN+rVV10 mostly binds too strongly, so the true rate is probably higher, and may lie outside the range. A reaction may come first.", "150 °C": {"r²SCAN+rVV10": 5, "range_over_the_functionals": [3, 7]}, "300 °C": {"r²SCAN+rVV10": 8, "range_over_the_functionals": [6, 9]}}, "in_r²SCAN+rVV10": {"geometry": {"about": "A bond here is a distance within 0.4 Å of the sum of two covalent radii, or 0.3 Å with H, and a partial one within about 0.7 Å.", "binding": "Its H is near enough to the surface's Y for a long or partial bond.", "bonds_to_the_surface": {"adsorbate H (which had bonds to 1 Si) to surface Y (which had bonds to 5 O)": {"ang": [2.56], "bond_index_ICOBI": [0.05]}}, "height_of_its_lowest_Si_over_the_outermost_O_ang": 1.82, "its_most_changed_bonds_free_and_adsorbed_ang": {"Si–H": [[1.492, 1.513]], "Si–C": [[1.87, 1.857], [1.87, 1.866], [1.87, 1.872]]}, "largest_move_in_the_slab_but_for_H_ang": {"O": 0.06}, "shortest_distance_to_its_periodic_images_ang": 10.09}, "parts_of_the_energy_eV": {"straining_the_slab": 0.05, "straining_the_adsorbate": 0.06, "joining_the_two_in_those_shapes": -1.02}, "rVV10's_term_within_the_whole_eV": -0.36, "bader_charges_e": {"net_on_the_adsorbate's_atoms": -0.03, "at_its_closest_bonds_before_and_after": {"adsorbate H (which had bonds to 1 Si)": [-0.72, -0.76], "surface Y (which had bonds to 5 O)": [2.18, 2.19]}}, "dipole_of_the_free_adsorbate_debye": 0.62, "shift_of_the_vacuum_level_on_adsorption_eV": -0.37, "other_relaxed_structures": [{"binding": "1 of its H is bonded to 1 Y of the surface.", "closest_bonds": ["adsorbate H (which had bonds to 1 Si) to surface Y (which had bonds to 5 O), 2.48 Å"], "energy_from_the_same_zero_eV": -0.8}], "structure": {"about": "In Å, from the slab's nearest atom, with z along the outward normal.", "cell_ang": [[14.966, 0.0, 0.0], [-7.483, 12.961, 0.0], [0.0, 0.0, 29.0]], "adsorbate": ["Si -2.08 3.19 2.27", "H -1.93 3.47 0.79", "C -0.60 3.93 3.10", "H 0.33 3.51 2.68", "H -0.61 3.74 4.17", "H -0.56 5.01 2.95", "C -2.16 1.33 2.40", "H -1.26 0.85 1.99", "H -3.05 0.93 1.89", "H -2.23 1.02 3.44", "C -3.70 3.99 2.75", "H -4.56 3.58 2.20", "H -3.90 3.84 3.81", "H -3.69 5.07 2.57"], "nearest_atoms_of_the_slab": ["O 0.00 0.00 0.00", "Y 0.04 4.53 -0.44", "O 1.65 3.32 0.46", "O -5.98 3.52 -0.01", "O -2.02 5.13 -1.25", "Y -4.07 4.41 -0.58", "O -0.38 2.52 -1.37", "O -3.72 2.11 -0.96", "Y -1.83 0.94 -0.79", "O -4.19 6.57 0.01", "O -0.13 6.67 0.15", "O -2.35 -1.29 -0.91", "Y 1.59 1.39 -0.61"]}}, "orbital_levels_from_the_vacuum_eV": {"about": "A thin slab's edges differ from a thick crystal's, and may be those of either face. An empty level within 1.2 eV of the vacuum is left out.", "r²SCAN+rVV10": {"clean_slab_over_the_whole_zone": {"highest_filled": -5.7, "lowest_empty": -2.19}, "free_adsorbate": {"highest_filled": -7.49}, "with_the_adsorbate_on_the_mesh": {"highest_filled": -5.34, "lowest_empty": -1.81, "shares_of_those_on_the_adsorbate": [0.0, 0.07]}}, "HSE06": {"clean_slab_over_the_whole_zone": {"highest_filled": -6.37, "lowest_empty": -1.99}, "free_adsorbate": {"highest_filled": -8.15}, "with_the_adsorbate_on_the_mesh": {"highest_filled": -6.01, "lowest_empty": -1.61, "shares_of_those_on_the_adsorbate": [0.0, 0.08]}}}, "runs_below": "They are those on the slab with its adsorbate, and any that ran out of memory. The references' had like inputs, and are left out with their warnings. The first steps were stopped after six on purpose, which the DFT code can call a failure.", "run_times": ["relaxations with a learned potential, and not DFT (134 atoms): 40 s on one shared H100.", "search for poses with the learned potential PET-MAD-S 1.6.0 and D3 (134 atoms): 1,952 s on 16 vCPUs (AMD EPYC).", "r²SCAN+rVV10 first steps from several poses in the DFT code, 4 runs (134 atoms): 288 to 1,694 s each on 8 vCPUs (AMD EPYC, Intel Xeon).", "r²SCAN+rVV10 relaxation, 5 runs (134 atoms): 57 to 1,283 s each on 8 vCPUs (AMD EPYC, Intel Xeon).", "r²SCAN+rVV10 single point, 3 runs (134 atoms): 207 to 398 s each on 16 vCPUs (AMD EPYC, Intel Xeon).", "rev-vdW-DF2 and RPBE single points, 2 runs (134 atoms): 93 to 98 s each on 8 vCPUs (AMD EPYC).", "HSE06 single point, 2 runs (134 atoms): 851 to 1,436 s each on 8 vCPUs (Intel Xeon).", "run in the DFT code that needed more memory, 2 runs: 285 to 485 s each on 8 vCPUs (AMD EPYC, Intel Xeon).", "ωB97M-V single point, 2 runs (134 atoms): 1,859 to 2,466 s each on 16 vCPUs (Intel Xeon)."]}